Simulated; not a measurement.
{"formula": "Ag2PF6", "space_group": "C2/c", "property": "relaxed structure and formation energy", "method": {"name": "r²SCAN", "program": "dft", "known_error": "On oxides and halides in our tests, it missed measured formation enthalpies by 0.07 eV per atom and volumes by 1% on average. Its competing phases and elements may have used any of our builds. Put on one zero, their energies agreed within 0.13 meV per atom in nine of ten, but about one magnetic run in fifty ended in another state."}, "notes": ["A learned potential took the relaxation's first steps, and DFT finished it. No distortion of lower symmetry was looked for, except any that an order of spins or orbitals brings, so the crystal may be unstable against one.", "The hull is built from a list of measured and predicted phases of these elements, in the same method. Most of those were relaxed by a learned potential and then loosely by DFT, which in a few left the potential's cell as it was.", "In our tests the cohesive energies of 22 transition metals missed by 0.4 eV per atom on average, and a compound carries its elements' errors in proportion.", "A label such as F1 counts that element's sites, in the structure's order.", "The formation energy is relative to fcc Ag, black P (measured enthalpies usually start from red P or else from white P, which lies higher) and F₂ molecules.", "Our list of phases has no other structure of this formula, so none was compared.", "r²SCAN puts Cu's and Ag's filled d levels too high, so such a compound's gap is typically 1 to 2 eV too narrow, and can close."], "caution": "Some of these results are doubtful; see the notes after them.", "structure": {"cell": {"a": 8.18, "b": 13.749, "c": 4.376, "beta": 99.16}, "sites": [["Ag", "8f", 0.1183, 0.0686, 0.0396], ["P", "4e", 0, 0.6678, 0.25], ["F", "8f", 0.079, 0.2484, 0.9879], ["F", "8f", 0.0839, 0.4148, 0.9888], ["F", "8f", 0.1648, 0.334, 0.5901]], "relaxed_in": "r²SCAN", "before_relaxation": {"source": "a calculated one from the Alexandria database", "space_group": "C2/c", "cell": {"a": 8.426, "b": 14.035, "c": 4.531, "beta": 101.22}, "sites": [["Ag", "8f", 0.1177, 0.0676, 0.0483], ["P", "4e", 0, 0.668, 0.25], ["F", "8f", 0.0797, 0.2488, 0.9864], ["F", "8f", 0.0856, 0.414, 0.9872], ["F", "8f", 0.1611, 0.3339, 0.5975]]}}, "values": {"formation_energy_eV_per_atom": -2.14, "energy_above_hull_meV_per_atom": 38, "cohesive_energy_eV_per_atom": 3.74, "band_gap_eV": 0.0, "states_at_fermi_level_per_eV_per_atom": 0.012, "unenhanced_sommerfeld_coefficient_mJ_per_K2_per_mol_of_atoms": 0.03, "density_g_per_cm3": 4.93, "volume_Å3_per_atom": 13.5, "magnetic_order": "none", "dimensions_of_bonding": 3, "is_polar": false, "nearest_neighbours_Å": {"P–F": 1.62, "Ag–F": 2.47}, "neighbours": {"Ag": "3 F (1 at 2.47, 1 at 2.50 and 1 at 2.58 Å) and 5 Ag at 2.68 to 2.93 Å", "P": "6 F at 1.62 Å", "F1": "1 P at 1.62 Å and 1 Ag at 2.50 Å (P–F–Ag 143°)", "F2": "1 P at 1.62 Å and 1 Ag at 2.47 Å (P–F–Ag 111°)", "F3": "1 P at 1.62 Å and 1 Ag at 2.58 Å (P–F–Ag 106°)"}, "lowest_mixture_of_other_formulas": [{"formula": "AgPF6", "space_group": "R-3", "share_of_atoms": 0.889, "formation_energy_eV_per_atom": -2.451, "structure_is_from": "Alexandria"}, {"formula": "Ag", "share_of_atoms": 0.111}], "energy_above_that_mixture_meV_per_atom": 38}, "notes_on_the_results": {"notes": ["The states at the Fermi level are averaged over about 0.1 eV. The mesh of k-points doesn't resolve so few, so they and the Sommerfeld coefficient are only rough.", "Through its 3 F, Ag shares an edge with 1 P, and a corner with 1 P. Through its 6 F, P shares edges with 2 Ag, and corners with 2 Ag.", "No moments survive from a start with parallel spins.", "It has no gap, as the valence and conduction bands overlap, by at least 0.06 eV."]}, "run_times": {"relaxation_and_ground_state": ["The learned potential PET-MAD, first guess at the structure, which DFT may not use (18 atoms): 17 s on 4 vCPUs (AMD EPYC).", "r²SCAN single point (18 atoms, 45 k-points, spin-polarised): 15 s on 4 vCPUs (AMD EPYC).", "r²SCAN relaxation, 2 runs (18 atoms): 10 s (45 k-points, 9 steps) and 21 s (175 k-points, 5 steps) on 16 vCPUs (AMD EPYC).", "r²SCAN single point with band energies, 2 runs (18 atoms, 112 k-points): 8 s (bands at 10 k-points) and 17 s (bands at 194 k-points) on 16 vCPUs (AMD EPYC).", "Together these used 17 vCPU-minutes."]}}